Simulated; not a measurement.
{"formula": "Ba3YFe2O8", "space_group": "P-3m1", "property": "band gap", "method": {"name": "HSE06, without phonons or spin–orbit coupling", "program": "The DFT code, with its own PAW data", "known_error": "In our tests on 44 magnetic insulators of 3d metals, HSE06 missed the measured gap, mostly an edge of absorption, by 0.7 eV on average, and was usually too wide."}, "notes": ["HSE06 can hold up moments and open a false gap in a compound that is really a metal, as many with one d electron or a mixed valence are.", "The remaining notes are on the crystal's structure and ground state.", "r²SCAN+U can choose the wrong magnetic order, or give one to a crystal that really has none."], "caution": "The crystal's structure or ground state is in some doubt; see the notes after the results.", "structure": {"cell": {"a": 5.952, "c": 7.536}, "sites": [["Ba", "1a", 0, 0, 0], ["Ba", "2d", "1/3", "2/3", 0.3442], ["Y", "1b", 0, 0, 0.5], ["Fe", "2d", "1/3", "2/3", 0.7875], ["O", "2d", "1/3", "2/3", 0.0231], ["O", "6i", 0.1698, 0.8302, 0.6824]], "relaxed_in": "r²SCAN+U (U = 2.5 eV on Fe)", "starting_structure": "a calculated one from the Alexandria database"}, "values": {"band_gap_eV": 0.18, "gap_type": null, "least_direct_gap_eV": null, "sizes_of_the_largest_moments_within_atomic_spheres_μB": {"Fe": 3.79, "O": 0.22}}, "ground_state": {"method": "r²SCAN+U", "program": "dft", "energy_above_hull_meV_per_atom": 84, "band_gap_eV": 0.0, "magnetic_order": "ferromagnetic", "kind_of_order_is_decided_in_this_method": false}, "notes_on_the_results": {"notes": ["By itself the majority spin has a gap of 0.18 eV, and the minority spin one of 3.71.", "The band edges were sought over the whole zone, but the least direct gap wasn't.", "HSE06's state is the lowest that the DFT code found in a search among other orbitals, spin states and valences, in the ground state's cell and magnetic order.", "It lies 1.9 meV per atom below the state that HSE06 reaches without a search, which has no gap.", "So the result hangs on a very small difference in energy.", "That search began from the moments of a lower state that a first one had met.", "Atoms of Fe whose moments are alike in size in r²SCAN+U, at about 3.47 μB, have from 3.45 to 3.79 μB in it.", "Its electrons have less symmetry than the structure, which wasn't relaxed in that state.", "A distortion would probably widen the gap.", "The search can miss a lower state, and doesn't try orders of the charges or orbitals that need a larger cell.", "The gap is from a k-mesh of 100 points, and changes by under 1% on one of 294.", "The remaining notes are on the crystal's structure and ground state.", "The magnetic order is undecided, since the lowest states are too close to rank with confidence.", "The gap depends on the order: in r²SCAN+U and on the same k-points, another state, with opposed spins and no net moment, has a gap of 0.26 eV.", "The Fe ions lie on a symmetry axis and, by a rough count from the net moment, may have their d level partly filled. Uniform strains that split it led to no clearly lower state, but no run started from a Jahn–Teller distortion that alternates from ion to ion. So r²SCAN+U could have missed a gap that needs such a distortion, or an order of the orbitals or charges.", "The ground state's Fermi level lies about 0.1 eV below a gap of about 2.6 eV, with 1 hole between them for every 14 atoms.", "The crystal comes out as a metal with its U, which suits insulators: a U favours moments, and an order of charges or orbitals that would open a gap can be missed."]}, "run_times": {"this_property": ["HSE06 single point (14 atoms, 100 k-points, spin-polarised): 94 s on 16 vCPUs (Intel Xeon).", "HSE06 first search for a lower state of the electrons (14 atoms, 100 k-points, spin-polarised): 43 min on 16 vCPUs (Intel Xeon).", "HSE06 single point from a lower state's moments (14 atoms, 100 k-points, spin-polarised): 5.6 min on 16 vCPUs (Intel Xeon).", "HSE06 search for a lower state of the electrons (14 atoms, 100 k-points, spin-polarised): 19 min on 16 vCPUs (Intel Xeon).", "HSE06 single point with a search for the band edges (14 atoms, 100 k-points, spin-polarised): 1.8 min on 16 vCPUs (Intel Xeon).", "HSE06 single point with a search for the band edges, on a denser k-mesh (14 atoms, 294 k-points, spin-polarised): 4.7 min on 16 vCPUs (Intel Xeon).", "Together these used 20 vCPU-hours."]}}